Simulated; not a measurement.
{"formula": "C13H11CoNO6", "space_group": "P-1", "property": "relaxed structure and formation energy", "method": {"name": "r²SCAN+rVV10", "program": "dft", "known_error": "On molecular and organic crystals with hydrogen in our tests, none with a Hubbard U, it put 14 formation energies 0.1 eV per atom below their measured enthalpies, and made volumes 5% too small, on average. Its competing phases and elements may have used one too. Put on one zero, their energies agreed within 0.13 meV per atom in nine of ten, but about one magnetic run in fifty ended in another state."}, "notes": ["A learned potential took the relaxation's first steps, and DFT finished it. No distortion of lower symmetry was looked for, except any that an order of spins or orbitals brings, so the crystal may be unstable against one.", "The hull is built from a list of measured and predicted phases of these elements, in the same method. Most of those were relaxed by a learned potential and then loosely by DFT, which in a few left the potential's cell as it was.", "In our tests the cohesive energies of 22 transition metals missed by 0.4 eV per atom on average, and a compound carries its elements' errors in proportion.", "The formation energy leaves out zero-point energy, which matters with so much hydrogen.", "An organic compound can lie far above the hull and still keep, since its bonds change only over high barriers.", "The groups are judged by their atoms' distances, and leave out bonds to metals.", "A label such as H1 counts that element's sites, in the structure's order.", "The formation energy is relative to N₂ molecules, H₂ molecules, ferromagnetic fcc Co (lower in r²SCAN+rVV10 than its usual form), graphite and O₂ molecules.", "Our list of phases has no other structure of this formula, so none was compared.", "Without a U, the gap in r²SCAN+rVV10 of a compound with moments on an open d shell can be several times too narrow.", "r²SCAN+rVV10 can choose the wrong magnetic order, or give one to a crystal that really has none."], "caution": "Some of these results are doubtful; see the notes after them.", "structure": {"cell": {"a": 7.066, "b": 10.108, "c": 9.887, "alpha": 112.49, "beta": 97.76, "gamma": 107.88}, "sites": [["N", "2i", 0.1391, 0.2308, 0.3157], ["H", "2i", 0.0448, 0.4117, 0.4031], ["H", "2i", 0.1415, 0.9961, 0.5914], ["H", "2i", 0.0911, 0.8752, 0.4226], ["H", "2i", 0.1078, 0.4144, 0.8258], ["H", "2i", 0.2552, 0.0598, 0.2468], ["H", "2i", 0.2828, 0.5305, 0.6637], ["H", "2i", 0.2899, 0.8936, 0.6755], ["H", "2i", 0.3972, 0.3426, 0.1848], ["H", "2i", 0.4684, 0.992, 0.832], ["H", "2i", 0.4504, 0.8027, 0.2632], ["H", "2i", 0.5088, 0.1646, 0.4975], ["Co", "2i", 0.0979, 0.8817, 0.882], ["C", "2i", 0.1523, 0.1892, 0.8957], ["C", "2i", 0.1502, 0.3614, 0.4306], ["C", "2i", 0.2005, 0.4598, 0.9422], ["C", "2i", 0.2202, 0.7193, 0.978], ["C", "2i", 0.241, 0.3605, -0.0037], ["C", "2i", 0.2681, 0.1644, 0.3422], ["C", "2i", 0.2857, 0.4275, 0.5746], ["C", "2i", 0.2741, 0.6188, 0.0392], ["C", "2i", 0.3641, 0.4214, 0.1452], ["C", "2i", 0.3919, 0.6787, 0.1894], ["C", "2i", 0.4083, 0.2232, 0.483], ["C", "2i", 0.4177, 0.3567, 0.6041], ["C", "2i", 0.4427, 0.5804, 0.2424], ["O", "2i", 0.107, 0.1387, 0.7547], ["O", "2i", 0.1096, 0.6602, 0.8429], ["O", "2i", 0.1274, 0.1037, 0.9667], ["O", "2i", 0.1893, 0.9229, 0.5228], ["O", "2i", 0.2777, 0.8656, 0.0627], ["O", "2i", 0.3367, 0.9011, 0.7772]], "relaxed_in": "r²SCAN+rVV10", "before_relaxation": {"source": "a measured one from the Crystallography Open Database", "space_group": "P-1", "cell": {"a": 7.233, "b": 10.101, "c": 10.244, "alpha": 113.69, "beta": 99.59, "gamma": 104.37}, "sites": [["N", "2i", 0.1394, 0.2266, 0.3189], ["H", "2i", 0.064, 0.4091, 0.4131], ["H", "2i", 0.0819, 0.9319, 0.5461], ["H", "2i", 0.1111, 0.8962, 0.4296], ["H", "2i", 0.127, 0.4225, 0.8527], ["H", "2i", 0.2673, 0.0711, 0.2709], ["H", "2i", 0.2836, 0.5179, 0.647], ["H", "2i", 0.293, 0.906, 0.716], ["H", "2i", 0.3868, 0.3541, 0.1865], ["H", "2i", 0.422, 0.971, 0.826], ["H", "2i", 0.4518, 0.7846, 0.252], ["H", "2i", 0.4977, 0.1727, 0.4995], ["Co", "2i", 0.0885, 0.8784, 0.883], ["C", "2i", 0.1486, 0.1901, 0.905], ["C", "2i", 0.1503, 0.3597, 0.4316], ["C", "2i", 0.2043, 0.4617, 0.951], ["C", "2i", 0.2324, 0.7246, 0.9844], ["C", "2i", 0.2418, 0.3615, 0.0052], ["C", "2i", 0.27, 0.1617, 0.3477], ["C", "2i", 0.2827, 0.4264, 0.5727], ["C", "2i", 0.2829, 0.6207, 0.0441], ["C", "2i", 0.362, 0.4212, 0.1506], ["C", "2i", 0.4016, 0.6787, 0.1897], ["C", "2i", 0.4088, 0.2218, 0.4855], ["C", "2i", 0.415, 0.3565, 0.6036], ["C", "2i", 0.4467, 0.5805, 0.2441], ["O", "2i", 0.1083, 0.1386, 0.7692], ["O", "2i", 0.1113, 0.6659, 0.8563], ["O", "2i", 0.1172, 0.1058, 0.9734], ["O", "2i", 0.1787, 0.9132, 0.5146], ["O", "2i", 0.303, 0.8707, 0.0645], ["O", "2i", 0.3155, 0.9007, 0.7786]]}}, "values": {"formation_energy_eV_per_atom": -0.441, "energy_above_hull_meV_per_atom": 163, "cohesive_energy_eV_per_atom": 5.22, "band_gap_eV": 1.63, "gap_is_direct": false, "least_direct_gap_eV": 1.65, "density_g_per_cm3": 1.88, "volume_Å3_per_atom": 9.29, "magnetic_order": "ferromagnetic", "kind_of_order_is_decided_in_this_method": false, "net_moment_μB_per_formula_unit": 3.0, "covalent_groups_of_non_metals_per_formula_unit": {"C13H7NO4": 1, "H2O": 2}, "dimensions_of_bonding": 2, "is_polar": false, "nearest_neighbours_Å": {"H–O": 0.97, "H–C": 1.08, "C–O": 1.24, "N–C": 1.34, "C–C": 1.38, "Co–O": 2.0}, "neighbours": {"N": "2 C at 1.34 Å (118° apart) and 1 Co at 2.04 Å", "H1, H4, H5, H6, H8, H10 and H11": "1 C at 1.08 Å", "H2 and H9": "1 O at 0.98 Å, facing 1 O at 1.77 to 1.81 Å (O–H···O 166 to 170°)", "H3": "1 O at 0.97 Å, facing 1 O at 2.02 Å (O–H···O 158°)", "H7": "1 O at 0.98 Å, facing 1 O at 1.75 Å (O–H···O 164°)", "Co": "5 O at 2.00 to 2.33 Å and 1 N at 2.04 Å", "C1 and C4": "2 O at 1.24 to 1.29 Å (119 to 125° apart) and 1 C at 1.48 to 1.49 Å", "C2 and C6": "1 H at 1.08 Å, 1 N at 1.34 Å and 1 C at 1.38 Å (N–C–C 123°)", "C3, C7, C9, C10 and C11": "1 H at 1.08 Å and 2 C at 1.38 to 1.40 Å (C–C–C 119 to 121°)", "C5, C8, C12 and C13": "3 C at 1.39 to 1.49 Å", "O1": "1 C at 1.24 Å", "O2 and O5": "1 C at 1.25 to 1.28 Å and 1 Co at 2.14 to 2.15 Å (C–O–Co 90°)", "O3": "1 C at 1.29 Å and 2 Co at 2.00 and 2.33 Å", "O4": "2 H at 0.97 and 0.98 Å (106° apart)", "O6": "2 H at 0.98 Å (107° apart) and 1 Co at 2.09 Å"}, "shortest_distances_of_other_pairs_Å": {"Co–C": 2.49, "Co–Co": 3.42}, "lowest_mixture_of_other_formulas": [{"formula": "C", "share_of_atoms": 0.391}, {"formula": "H2O", "space_group": "R-3", "share_of_atoms": 0.281, "formation_energy_eV_per_atom": -1.067, "structure_is_from": "the Materials Project"}, {"formula": "(NH4)2CO3·H2O", "space_group": "Pnma", "share_of_atoms": 0.266, "formation_energy_eV_per_atom": -0.855, "structure_is_from": "OQMD"}, {"formula": "Co3O4", "space_group": "Fd-3m", "share_of_atoms": 0.055, "formation_energy_eV_per_atom": -1.409, "structure_is_from": "the Materials Project"}, {"formula": "Co", "share_of_atoms": 0.008}], "energy_above_that_mixture_meV_per_atom": 163}, "measured": ["The calculation began from the structure of COD 7019150 (Liu et al., Dalton transactions, 2012, doi:10.1039/c2dt30297g)."], "notes_on_the_results": {"notes": ["Another state ties with parallel spins, which are shown by convention.", "The lowest orders that were compared lie within 1 meV per magnetic atom of each other, so in this method the crystal would order only below about 10 K, if at all, unless other pairs of spins couple more strongly.", "Its volume ends 6% smaller than in the measured structure from which it began. The calculation leaves out thermal and zero-point expansion.", "Through its 1 N and 5 O, Co shares an edge with 1 Co. That count leaves out C.", "The strongest bonds, judged by their lengths, form layers and separate H₂O groups, and the shortest contact between those is H–O at 1.75 Å. Between atoms other than H it is O–O at 2.70 Å.", "Without a learned potential's first steps, DFT ends in a similar structure, which isn't clearly lower.", "The magnetic order is undecided, since the lowest states are too close to rank with confidence.", "The band gap is indirect, from the zone-boundary point k = (0, 0.5, 0) to the zone-boundary point k = (0, 0.5, −0.5). Both edges of the gap belong to the minority spin. The least direct gap within one spin lies at the zone-boundary point k = (0, 0.5, −0.5). Here k is in the reciprocal axes of the conventional cell."]}, "run_times": {"relaxation_and_ground_state": ["The learned potential PET-OMat, first guess at the structure, which DFT may not use (64 atoms): 18 s on 4 vCPUs (Intel Xeon).", "r²SCAN+rVV10 single point, 42 runs: from 7 s (64 atoms, 12 k-points, light settings) to 46 s (64 atoms, 12 k-points, spin-polarised, light settings) on 16 vCPUs, summing to 16 min.", "r²SCAN+rVV10 relaxation, 10 runs (spin-polarised): from 44 s (64 atoms, 12 k-points, 9 steps) to 3.3 min (128 atoms, 48 k-points, 2 steps) on 16 vCPUs (AMD EPYC), summing to 18 min.", "r²SCAN+rVV10 single point with band energies, 2 runs (64 atoms, 96 k-points, spin-polarised): 1.7 min (bands at 37 k-points) and 2.1 min (bands at 79 k-points) on 16 vCPUs (AMD EPYC).", "Together these used 10 vCPU-hours."]}}